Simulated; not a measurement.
{"material": "amorphous Al₂O₃", "defect": "Zr in place of Al", "method": "These results are calculated by density functional theory, in the hybrid HSE06 unless a key names another functional. The film is modelled by 6 periodic cells, with no surface, which were chosen from 8 for a low energy and a wide gap. First the learned potential PET-MAD-S 1.6 quenched them from the melt at about 60 K/ps, with springs to keep hot anions from pairing. r²SCAN then aged each by keeping whichever of over 100 local disturbances lowered it, and r²SCAN+rVV10 relaxed it to zero stress. Plain r²SCAN then relaxed its atoms once more. Each site is a random Al atom of a cell. The film only relaxes about the defect, and isn't melted or annealed with it, so an impurity that was there during growth may be bonded otherwise. Our plane-wave PAW DFT code relaxed each charge at fixed volume and spin, first in r²SCAN (500 eV) from distorted starts and from the neighbouring charges' structures, and then in HSE06 (450 eV) from the best of those, at the k-point (¼, ¼, ¼), with Γ too for the band edges. Spin–orbit coupling and zero-point motion are left out. Charged cells have Kumagai and Oba's correction, and vertical levels that of Gake et al., both in our own code, with the film's dielectric constants from perturbation theory in r²SCAN, at Γ in one to three of its cells.", "known_error": "In our tests, mostly on vacancies, H and main-group guests in oxides and nitrides, a site's thermodynamic level in HSE06 moved by 0.05 eV in VASP at the same structures (root mean square), by 0.2 in a cell four times as large, and by 0.2 with 60% more starts, which moved a mean of six sites by 0.1. Most hardly moved, and a few by 1 eV or more. Those starts moved HSE06's vertical levels by 0.4 eV, and formation energies in both HSE06 and r²SCAN by 0.2, apart from two sites in Si₃N₄. Where we compared them, HSE06's gaps of such cells lay from about 1.5 eV under measured ones (SiO₂ and AlN) to about 1 over (Nb₂O₅), so whether a level near an edge is in a real film's gap isn't settled.", "check_against_measurements": "In HSE06, eleven vertical levels in amorphous oxides were 0.9 eV from measured absorption, photoemission and detrapping energies (root mean square), which misses our bar of 0.6, though an absorption also has the attraction that these leave out. The error in a change was 1.2 eV, against 2.1 for predicting none. HSE06's thermodynamic levels in two silicate glasses failed against redox potentials in melts: under 80% of pairs were in order, and changes were worse than predicting none. A melt compensates each charge and these cells don't, and the errors follow the defect's charge, by about 1 eV for each unit.", "definitions": "A level is the Fermi level at which two relaxed charges are equal in energy, whatever barrier lies between them. A vertical level keeps the atoms of its first charge, and has no attraction between electron and hole. Each method's edges are its own highest filled and lowest empty levels of the same cell with nothing added. They can be tail states, and they and the film's own traps can lie on the miscoordinated atoms that a fast quench leaves. U is the level at which a charge gains an electron less that at which it loses one. It is given only at sites where every carrier is on or beside the defect, and the spin on the Zr changes in both steps with no bond between anions made or broken, so its mean needn't be the difference of the mean levels. A carrier counts as spread if under about half of it lies in a sphere of 15 atoms' volume. So small a cell can't hold a shallow, hydrogen-like state. A state with no unpaired electron is spin-restricted. Each method has its own state of each charge, which is the lowest that it found, except that one with a spread carrier has to be 0.7 eV lower to count, and one with a carrier trapped elsewhere 0.5 eV. Charges that weren't tried can be lower, as the film itself can trap further carriers. A bond is any contact within 0.45 Å of the covalent radii's sum that no third atom bridges at over 80°. Formation energies have the Fermi level at the method's own valence edge, and exchange atoms with ω-Zr and fcc Al. They leave out what the glass itself gained, where undoing the defect shows a gain. If the Zr held all the change, its formal valence would be the charge plus 3. An atom's spin or share is that in its Voronoi cell.", "charges_tried": ["+1", "0", "−1"], "site": "2 of 6", "place_angstrom": [5.67, 2.74, 3.42], "bonds_of_the_Al_that_was_there_in_r2scan": "O at 1.77, O at 1.78, O at 1.82, O at 1.82 Å", "the_host_cells_atoms_by_number_of_bonds_in_r2scan": {"Al": {"4": 15, "5": 23, "6": 6}, "O": {"3": 53, "4": 13}}, "structure_before_relaxing_made_from_the_r2scan_host": {"lattice_angstrom": [[10.613, 0.201, -0.081], [0.205, 10.437, 0.081], [-0.082, 0.079, 10.507]], "positions_angstrom": {"Al1": [0.09, 1.56, 0.84], "Al2": [10.36, 4.73, 2.03], "Al3": [6.08, 9.12, 5.41], "Al4": [9.08, 7.19, 0.72], "Al5": [10.92, 10.19, 6.19], "Al6": [1.1, 4.56, 4.69], "Al7": [6.62, 8.23, 0.24], "Al8": [9.06, 8.56, 5.36], "Al9": [1.17, 6.33, 0.69], "Al10": [4.14, 3.89, 6.07], "Al11": [7.08, 5.2, 1.77], "Al12": [8.58, 2.74, 2.85], "Al13": [2.58, 0.48, 10.49], "Al14": [9.51, 4.34, 10.03], "Al15": [2.22, 7.5, 3.26], "Al16": [2.23, 0.08, 2.8], "Al17": [2.49, 2.92, 2.47], "Al18": [5.13, 1.25, 6.06], "Al19": [7.21, 7.86, 8.08], "Al20": [0.53, 5.56, 7.91], "Al21": [8.42, 10.6, 7.16], "Al22": [1.73, 3.21, 9.79], "Al23": [7.7, 0.56, 4.2], "Al24": [4.94, 3.39, 0.65], "Al25": [4.23, 6.46, 1.15], "Al26": [4.42, 6.78, 4.52], "Al27": [8.57, 10.39, 1.24], "Al28": [3.4, 0.84, 7.99], "Al29": [3.11, 9.39, 5.75], "Al30": [7.22, 7.48, 3.51], "Al31": [3.38, 5.25, 9.05], "Al32": [4.31, 8.61, 8.99], "Al33": [5.32, 0.55, 1.58], "Al34": [9.28, 2.84, 5.79], "Al35": [1.35, 7.0, 5.89], "Al36": [0.6, 8.96, 0.97], "Al37": [8.89, 1.88, 8.99], "Al38": [0.77, 8.59, 8.83], "Al39": [8.07, 4.79, 7.88], "Al40": [5.87, 0.5, 9.29], "Al41": [1.98, 2.05, 5.36], "Al42": [5.21, 6.2, 7.2], "Al43": [8.29, 5.3, 4.63], "O44": [8.32, 8.74, 7.01], "O45": [2.55, 9.13, 3.89], "O46": [5.61, 7.96, 4.1], "O47": [4.9, 7.86, 0.37], "O48": [7.68, 9.16, 4.2], "O49": [2.32, 1.61, 3.64], "O50": [1.3, 4.11, 2.92], "O51": [4.42, 4.56, 7.69], "O52": [2.65, 3.84, 5.13], "O53": [8.09, 3.51, 9.12], "O54": [4.93, 5.49, 5.53], "O55": [3.56, 0.18, 1.6], "O56": [6.92, 5.65, 3.52], "O57": [7.93, 7.68, 9.81], "O58": [6.89, 6.04, 7.9], "O59": [4.64, 10.19, 5.4], "O60": [0.76, 0.08, 1.77], "O61": [8.58, 7.0, 4.72], "O62": [9.1, 1.82, 7.19], "O63": [3.36, 1.94, 6.51], "O64": [9.35, 4.43, 3.54], "O65": [6.83, 9.94, 0.89], "O66": [7.57, 0.63, 8.7], "O67": [8.4, 4.39, 6.17], "O68": [5.33, 2.82, 5.15], "O69": [6.1, 9.01, 8.99], "O70": [10.71, 7.76, 10.08], "O71": [4.14, 6.87, 8.51], "O72": [3.13, 7.54, 5.64], "O73": [3.75, 6.57, 2.88], "O74": [10.49, 2.8, 9.6], "O75": [10.85, 8.54, 5.49], "O76": [1.85, 2.16, 0.93], "O77": [9.48, 8.92, 1.32], "O78": [8.15, 2.31, 4.53], "O79": [1.4, 6.33, 4.22], "O80": [1.78, 4.55, 8.55], "O81": [2.77, 6.14, 10.64], "O82": [0.5, 5.4, 6.19], "O83": [0.35, 2.83, 5.37], "O84": [1.73, 7.82, 1.67], "O85": [5.88, 7.9, 6.69], "O86": [1.59, 0.27, 5.76], "O87": [7.36, 7.29, 1.71], "O88": [10.36, 6.49, 1.81], "O89": [0.6, 4.6, 0.35], "O90": [8.48, 0.91, 2.59], "O91": [5.16, 1.19, 7.84], "O92": [9.6, 5.42, 8.55], "O93": [9.32, 0.88, 0.03], "O94": [9.36, 10.47, 5.44], "O95": [4.26, 3.12, 2.33], "O96": [1.21, 7.22, 7.77], "O97": [6.96, 3.41, 2.33], "O98": [9.81, 3.02, 1.61], "O99": [6.74, 0.37, 5.86], "O100": [2.28, 1.61, 9.1], "O101": [5.49, 5.13, 0.93], "O102": [5.94, 1.0, 3.18], "O103": [5.6, 1.76, 0.26], "O104": [8.56, 5.19, 0.74], "O105": [3.3, 9.5, 7.62], "O106": [3.5, 3.78, 10.14], "O107": [4.25, 10.33, 9.73], "O108": [1.6, 9.6, 10.1], "O109": [10.49, 9.99, 7.86], "Zr110": [5.67, 2.74, 3.42]}}, "gap_in_hse06_ev": 5.55, "gap_in_r2scan_ev": 4.45, "levels": [{"charges": "+1/0", "above_valence_edge_in_hse06_ev": 4.21, "below_conduction_edge_in_hse06_ev": 1.34, "above_valence_edge_in_r2scan_ev": 3.41}, {"charges": "0/−1", "above_valence_edge_in_hse06_ev": 5.19, "below_conduction_edge_in_hse06_ev": 0.36, "above_valence_edge_in_r2scan_ev": 4.34}], "vertical_levels": [{"from_charge": "+1", "to_charge": "0", "above_valence_edge_in_hse06_ev": 5.47, "below_conduction_edge_in_hse06_ev": 0.08}, {"from_charge": "0", "to_charge": "+1", "above_valence_edge_in_hse06_ev": 2.99, "below_conduction_edge_in_hse06_ev": 2.56}, {"from_charge": "−1", "to_charge": "0", "above_valence_edge_in_hse06_ev": 2.69, "below_conduction_edge_in_hse06_ev": 2.87}], "u_by_charge_in_hse06_ev": {"0": 0.98}, "states_in_hse06": [{"charge": "+1", "unpaired_electrons": 0, "lowest_of_the_charges_tried_at_fermi_levels": "below 4.21 eV", "formation_energy_in_r2scan_ev": -2.42, "correction_included_in_hse06_ev": 0.44, "bonds_of_the_added_Zr": "O at 1.98, O at 2.05, O at 2.06, O at 2.08, O at 2.34, O at 2.45 Å", "other_minima": [{"uncorrected_energy_over_this_in_hse06_ev": 0.07, "unpaired_electrons": 0}], "unpaired_electrons_tried_in_either_method": [0], "starts": {"HSE06": 2, "r²SCAN": 8}, "largest_force_ev_per_angstrom": 0.026, "relaxed_positions_of_atoms_that_moved_over_0.15_angstrom": {"Al10": [4.04, 3.83, 6.24], "Al11": [7.19, 5.22, 1.65], "O56": [6.87, 5.34, 3.55], "O68": [5.37, 2.83, 5.48], "O78": [8.02, 2.45, 4.46], "O97": [7.19, 3.4, 2.03], "O102": [5.98, 1.19, 3.22], "Zr110": [5.87, 3.23, 3.6]}}, {"charge": "0", "unpaired_electrons": 1, "carriers": "on or beside the defect", "lowest_of_the_charges_tried_at_fermi_levels": "above 4.21 eV and below 5.19 eV", "formation_energy_in_r2scan_ev": 0.99, "bonds_of_the_added_Zr": "O at 2.00, O at 2.13, O at 2.20, O at 2.21, O at 2.43, O at 2.48 Å", "atoms_with_most_spin": [{"atom": "Zr110", "spin": 0.75}], "unpaired_electrons_tried_in_either_method": [1], "starts": {"HSE06": 1, "r²SCAN": 12}, "largest_force_ev_per_angstrom": 0.049, "relaxed_positions_of_atoms_that_moved_over_0.15_angstrom": {"Al2": [10.54, 4.75, 2.04], "Al10": [4.02, 3.83, 6.22], "Al11": [7.2, 5.21, 1.63], "Al12": [8.61, 2.53, 2.66], "Al43": [8.51, 5.32, 4.63], "O46": [5.62, 7.82, 4.15], "O50": [1.51, 4.16, 2.86], "O56": [7.1, 5.45, 3.48], "O64": [9.82, 4.69, 3.72], "O68": [5.36, 2.82, 5.55], "O78": [8.13, 2.44, 4.39], "O97": [7.24, 3.4, 2.0], "O98": [9.98, 3.02, 1.75], "O104": [8.66, 5.27, 0.63], "Zr110": [5.95, 3.26, 3.69]}}, {"charge": "−1", "unpaired_electrons": 0, "carriers": "on or beside the defect", "lowest_of_the_charges_tried_at_fermi_levels": "above 5.19 eV", "formation_energy_in_r2scan_ev": 5.33, "correction_included_in_hse06_ev": -0.06, "bonds_of_the_added_Zr": "O at 1.99, O at 2.13, O at 2.20, O at 2.24, O at 2.36, O at 2.50, Al at 2.80 Å", "other_minima": [{"uncorrected_energy_over_this_in_hse06_ev": 0.11, "unpaired_electrons": 0}, {"uncorrected_energy_over_this_in_hse06_ev": 0.37, "unpaired_electrons": 2}], "unpaired_electrons_tried_in_either_method": [0, 2], "starts": {"HSE06": 3, "r²SCAN": 13}, "largest_force_ev_per_angstrom": 0.023, "relaxed_positions_of_atoms_that_moved_over_0.15_angstrom": {"Al2": [10.64, 4.71, 2.06], "Al3": [5.88, 8.75, 5.24], "Al6": [1.16, 4.74, 4.56], "Al10": [4.0, 3.84, 6.2], "Al11": [7.23, 5.18, 1.58], "Al12": [8.58, 2.47, 2.62], "Al15": [2.46, 7.53, 3.3], "Al17": [2.64, 2.87, 2.39], "Al23": [7.51, 0.56, 4.22], "Al25": [4.28, 6.4, 1.0], "Al26": [4.85, 5.84, 3.93], "Al30": [7.35, 7.32, 3.49], "Al33": [5.29, 0.73, 1.64], "Al43": [8.78, 5.34, 4.68], "O45": [2.74, 9.16, 3.85], "O46": [5.71, 7.43, 4.06], "O48": [7.46, 9.12, 4.28], "O50": [1.68, 4.24, 2.78], "O52": [2.49, 3.79, 5.27], "O54": [4.7, 5.46, 5.62], "O56": [7.42, 5.34, 3.46], "O62": [8.93, 1.85, 7.24], "O64": [10.08, 4.67, 3.79], "O68": [5.32, 2.83, 5.45], "O72": [2.96, 7.64, 5.82], "O73": [3.78, 6.51, 2.68], "O78": [8.09, 2.5, 4.34], "O83": [0.23, 2.4, 5.5], "O90": [8.47, 0.72, 2.66], "O93": [9.22, 1.01, 0.16], "O95": [4.39, 2.92, 2.16], "O97": [7.23, 3.35, 1.9], "O98": [10.01, 3.01, 1.82], "O99": [6.78, 0.59, 5.89], "O101": [5.58, 5.1, 0.79], "O104": [8.65, 5.27, 0.55], "Zr110": [5.99, 3.3, 3.63]}}]}